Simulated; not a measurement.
{"formula": "Cs2TiF5", "space_group": "Pmmm", "property": "altermagnetism and spin splitting", "method": {"name": "r²SCAN+U (U = 1.4 eV on Ti)", "program": "dft", "known_error": "Its classing of a given order agreed with a second analysis for all 137 antiferromagnets in our tests, so it is as sure as the calculated order and structure."}, "notes": ["The remaining notes are on the crystal's structure and ground state.", "In our tests on five chlorides and bromides, the gap in r²SCAN with a U was up to 1.5 eV too narrow. We have tested no fluoride, whose gap may be several eV too narrow.", "r²SCAN+U can choose the wrong magnetic order, or give one to a crystal that really has none.", "A U can give moments to a compound with one d electron that really has none, as it does the metal SrVO₃, and VO₂, whose ions really pair.", "With a U, an order of the d orbitals can distort a crystal far more than it really does."], "values": {"is_altermagnet": false, "largest_spin_moment_within_a_sphere_μB": 0.71}, "structure": {"cell": {"a": 4.1, "b": 6.528, "c": 6.689}, "sites": [["Cs", "1a", 0, 0, 0], ["Cs", "1g", 0, 0.5, 0.5], ["Ti", "1d", 0.5, 0, 0.5], ["F", "1c", 0, 0, 0.5], ["F", "4v", 0.5, 0.2069, 0.289]], "relaxed_in": "r²SCAN+U (U = 1.4 eV on Ti)", "starting_structure": "a calculated one, made by putting other elements into a structure from the Materials Project or the Crystallography Open Database and relaxing it with the learned potential PET-OMat"}, "ground_state": {"method": "r²SCAN+U", "program": "dft", "energy_above_hull_meV_per_atom": 0, "magnetic_order": "antiferromagnetic"}, "notes_on_the_results": {"notes": ["In the calculated order, spins are opposed in all of the Ti–Ti pairs at 4.10 Å. The real crystal's pattern can be another.", "It isn't an altermagnet, since a translation takes one spin's atoms to the other's, which makes the two spins' bands the same at every k-point. None of the orders that were searched is one.", "The remaining notes are on the crystal's structure and ground state.", "The crystal's relaxation began in space group P4/mmm with 8 atoms in the primitive cell, and didn't keep that symmetry."]}}